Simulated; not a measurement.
{"formula": "BaNiRhCu", "space_group": "R3m", "property": "relaxed structure and formation energy", "method": {"name": "r²SCAN", "program": "dft", "known_error": "On alloys and other crystals with few anions or none in our tests, it missed measured formation enthalpies by 0.05 eV per atom and volumes by 1.5% on average. Its competing phases and elements may have used any of our builds. Put on one zero, their energies agreed within 0.13 meV per atom in nine of ten, but about one magnetic run in fifty ended in another state."}, "notes": ["A learned potential took the relaxation's first steps, and DFT finished it. No distortion of lower symmetry was looked for, except any that an order of spins or orbitals brings, so the crystal may be unstable against one.", "The hull is built from a list of measured and predicted phases of these elements, in the same method. Most of those were relaxed by a learned potential and then loosely by DFT, which in a few left the potential's cell as it was.", "In our tests the cohesive energies of 22 transition metals missed by 0.4 eV per atom on average, and a compound carries its elements' errors in proportion.", "The states at the Fermi level are averaged over about 0.1 eV.", "The formation energy is relative to bcc Ba, ferromagnetic fcc Ni, fcc Rh and fcc Cu.", "Our list of phases has no other structure of this formula, so none was compared."], "values": {"formation_energy_eV_per_atom": -0.105, "energy_above_hull_meV_per_atom": 13, "cohesive_energy_eV_per_atom": 4.11, "band_gap_eV": 0.0, "states_at_fermi_level_per_eV_per_atom": 0.44, "unenhanced_sommerfeld_coefficient_mJ_per_K2_per_mol_of_atoms": 1.04, "density_g_per_cm3": 7.19, "volume_Å3_per_atom": 20.93, "magnetic_order": "none", "dimensions_of_bonding": 3, "is_polar": true, "nearest_neighbours_Å": {"Ni–Rh": 2.45, "Rh–Cu": 2.48, "Ba–Ni": 2.95}, "neighbours": {"Ba": "4 Ni (1 at 2.95 and 3 at 3.46 Å), 4 Cu (1 at 3.00 and 3 at 3.42 Å) and 6 Rh (3 at 3.57 and 3 at 3.71 Å)", "Ni": "3 Rh at 2.45 Å, 3 Cu at 2.51 Å and 4 Ba (1 at 2.95 and 3 at 3.46 Å)", "Rh": "3 Ni at 2.45 Å, 3 Cu at 2.48 Å and 6 Ba (3 at 3.57 and 3 at 3.71 Å)", "Cu": "3 Rh at 2.48 Å, 3 Ni at 2.51 Å and 4 Ba (1 at 3.00 and 3 at 3.42 Å)"}, "lowest_mixture_of_other_formulas": [{"formula": "BaRh2Cu", "space_group": "R3m", "share_of_atoms": 0.25, "formation_energy_eV_per_atom": -0.147, "structure_is_from": "Alexandria"}, {"formula": "BaRhCu2", "space_group": "R3m", "share_of_atoms": 0.25, "formation_energy_eV_per_atom": -0.121, "structure_is_from": "Alexandria"}, {"formula": "Ba2RhCu", "space_group": "P6_3/mmc", "share_of_atoms": 0.25, "formation_energy_eV_per_atom": -0.206, "structure_is_from": "OQMD"}, {"formula": "Ni", "share_of_atoms": 0.25}], "energy_above_that_mixture_meV_per_atom": 13}, "structure": {"cell": {"a": 4.236, "c": 16.162}, "sites": [["Ba", "3a", 0, 0, 0], ["Ni", "3a", 0, 0, 0.1823], ["Rh", "3a", 0, 0, 0.5062], ["Cu", "3a", 0, 0, 0.8144]], "relaxed_in": "r²SCAN", "before_relaxation": {"source": "a calculated one from the Alexandria database", "space_group": "R3m", "cell": {"a": 4.286, "c": 16.324}, "sites": [["Ba", "3a", 0, 0, 0], ["Ni", "3a", 0, 0, 0.1848], ["Rh", "3a", 0, 0, 0.5074], ["Cu", "3a", 0, 0, 0.8129]]}}, "notes_on_the_results": {"notes": ["No lower state came from starting with parallel or opposed spins."]}, "run_times": {"relaxation_and_ground_state": ["The learned potential PET-OMat, first guess at the structure, which DFT may not use (4 atoms): 8 s on 4 vCPUs (AMD EPYC).", "r²SCAN single point, 7 runs: from 8 s (4 atoms, 784 k-points, light settings) to 30 s (8 atoms, 392 k-points, spin-polarised, light settings) on 4 vCPUs (AMD EPYC), summing to 1.8 min.", "r²SCAN single point, 2 runs (8 atoms, spin-polarised, light settings): 12 s (250 k-points) and 23 s (392 k-points) on 16 vCPUs.", "r²SCAN relaxation (4 atoms, 500 k-points, 5 steps): 18 s on 4 vCPUs (AMD EPYC).", "r²SCAN relaxation (4 atoms, 2,560 k-points, 5 steps): 15 s on 16 vCPUs (AMD EPYC).", "r²SCAN single point with band energies (4 atoms, 675 k-points, bands at 264 k-points): 29 s on 4 vCPUs (AMD EPYC).", "Together these used 24 vCPU-minutes."]}}